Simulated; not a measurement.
{"formula": "Ca2FeO3Br", "space_group": "P4/nmm", "property": "electric field gradients and quadrupole couplings", "method": {"name": "r²SCAN+U+rVV10 (U = 2.5 eV on Fe)", "program": "dft", "known_error": "In our tests on 74 crystals, none a known magnet or with a U, 83 quadrupole couplings lay typically 10% from the measured ones, but small ones can be far off, and in four salts with nearly degenerate d orbitals Fe's Mössbauer splittings were mostly 1.6 to 3 times too large."}, "notes": ["The gradients are for atoms at rest. Vzz is the tensor's principal value of largest size. A coupling is the size of eQVzz/h, for the isotope's tabulated quadrupole moment Q (Stone, IAEA, INDC(NDS)-0833, 2021). A site's number counts its element's sites in the structure's order.", "The gradients are those of the magnetic state, whose order, uneven filling of the orbitals or slight distortion can give a site a gradient or an asymmetry that the structure's symmetry forbids. Where it makes a site's atoms differ, the largest is given. An NQR line leaves out the hyperfine field of that order, which would split it.", "The remaining notes are on the crystal's structure and ground state.", "In our tests on oxides, the gap in r²SCAN with a U missed measured ones by 0.5 eV on average, and was about as often too wide as too narrow.", "r²SCAN+U+rVV10 can choose the wrong magnetic order, or give one to a crystal that really has none."], "structure": {"origin_choice": 2, "cell": {"a": 3.828, "c": 14.702}, "sites": [["Ca", "2c", 0.25, 0.25, 0.0873], ["Ca", "2c", 0.25, 0.25, 0.314], ["Fe", "2c", 0.25, 0.25, 0.8081], ["O", "2c", 0.25, 0.25, 0.9366], ["O", "4f", 0.75, 0.25, 0.2146], ["Br", "2c", 0.25, 0.25, 0.5926]], "relaxed_in": "r²SCAN+U+rVV10 (U = 2.5 eV on Fe)", "starting_structure": "a calculated one from the Materials Cloud three-dimensional crystals database, as copied in the data set Massive Atomic Diversity"}, "values": {"sites": {"Ca1": {"Vzz_1e21_V_per_m2": -3.99, "asymmetry": 0.0, "isotope": "43Ca", "quadrupole_coupling_size_MHz": 3.93, "highest_NQR_line_MHz": 0.843}, "Ca2": {"Vzz_1e21_V_per_m2": 0.82, "asymmetry": 0.0, "isotope": "43Ca", "quadrupole_coupling_size_MHz": 0.805, "highest_NQR_line_MHz": 0.172}, "Fe": {"Vzz_1e21_V_per_m2": 4.87, "asymmetry": 0.0}, "O1": {"Vzz_1e21_V_per_m2": 0.39, "asymmetry": 0.05, "isotope": "17O", "quadrupole_coupling_size_MHz": 0.239, "highest_NQR_line_MHz": 0.072}, "O2": {"Vzz_1e21_V_per_m2": 4.04, "asymmetry": 0.76, "isotope": "17O", "quadrupole_coupling_size_MHz": 2.5, "highest_NQR_line_MHz": 0.688}, "Br": {"Vzz_1e21_V_per_m2": -0.87, "asymmetry": 0.0, "Vzz_axis": "along c (towards a neighbouring Fe)", "isotope": "79Br", "quadrupole_coupling_size_MHz": 6.47, "highest_NQR_line_MHz": 3.24}}}, "ground_state": {"method": "r²SCAN+U+rVV10", "program": "dft", "energy_above_hull_meV_per_atom": 0, "magnetic_order": "antiferromagnetic"}, "notes_on_the_results": {"notes": ["By Löwdin's projections, Br's p orbital along the axis of Vzz holds 1.84 electrons, and the two across it 1.82 each on average. These counts move charge from anions to cations, so they compare only between sites with like neighbours, and to about 0.03 electron. In our tests an imbalance of under 0.2 electron followed the gradient poorly."]}, "run_times": {"this_property": ["r²SCAN+U+rVV10 single point with electric field gradients (28 atoms, 100 k-points, spin-polarised): 45 s on 16 vCPUs (AMD EPYC).", "r²SCAN+U+rVV10 single point (28 atoms, 100 k-points, spin-polarised): 46 s on 16 vCPUs (AMD EPYC).", "Together these used 24 vCPU-minutes."]}}